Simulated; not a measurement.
{"material": "amorphous La₀.₈Mg₀.₂O₁.₄ on Ga₂AsSb", "family": "amorphous insulators on silicon, germanium and other cubic channels", "design": {"channel": "Ga2AsSb", "host": "La", "guest": "Mg", "share": 0.2, "nitrogen": 0}, "what": "one periodic stack of amorphous La₀.₈Mg₀.₂O₁.₄ and Ga₂AsSb(001), with two interfaces", "formula": "Ga48La44Mg11As20O89Sb20", "method": "A stack is periodic, with two abrupt interfaces on Ga₂AsSb(001), and has no native oxide, interlayer, hydrogen or fixed charge. Both of the channel's faces end in Ga. The insulator has just enough extra anions to take the electrons of the faces' cut bonds. The channel is an unstrained, ordered cell of eight atoms, and not a random alloy. The insulator was melted and quenched between the faces by the learned potential PET-MAD, with every mass set to 25 u, under restraints that keep the channel whole, its back bonds free of anions, the anions apart and the film unpolarised. Then r²SCAN relaxed it for up to about eight steps at one k-point, with the channel's inner planes held, and lined up the two sides by the potentials at their atoms. The insulator's edges are medians over 6 cells of the glass alone, which PET-MAD quenched and r²SCAN relaxed. They are from PBE0 with 1/ε∞ of exact exchange, in one snapshot of PET-MAD's zero-point and 300 K vibrations. The channel's edges are HSE06's at r²SCAN's lattice, with the valence edge raised as spin–orbit coupling raises r²SCAN's. The code is our DFT code, but for the channel's lattice and spin–orbit shift and the glass's ε∞, which are VASP's.", "check_against_measurements": {"summary": "This method failed its check, against internal photoemission from one group on 12 channels and photoemission from seven groups on silicon. Between channels, a change in the insulator's conduction edge over the channel's valence edge was 0.68 eV off (root mean square), where 0.5 was allowed and predicting no change gives 0.70. A change of insulator was 0.69 eV off for electrons, against 0.64, and 0.87 for holes, against 0.92. Without silica, both were about twice as far off as predicting no change. Against internal photoemission, the conduction edges of insulators other than silica lay 0.5 eV too low on silicon, on average, and 0.5 eV too high on germanium. Barriers for holes were 0.7 eV too high on average, and Al₂O₃'s and HfO₂'s on silicon 0.9 to 2.3 eV too high. Nine of the alloy channels weren't compared, SiGe among them. The channel's gap, which the barrier for electrons subtracts, is unchecked, as are the density, the permittivity and the bonds.", "properties": {}}, "caveats": ["The potential feels no long-range field, and it sets where the ions near the interface end up, and so the interface's dipole. Melting eight pairs again in r²SCAN moved their mean barriers by up to 0.7 eV, and the standard errors leave that out.", "A stack has a gap if r²SCAN gives it over 0.3 eV at its one k-point. The others are averaged in, and the mean is unsound if they are the majority.", "By our own rule, a cell is partly crystallised if its cations' strongest Bragg peak is over half a perfect crystal's. Glassy ones have 0.15 to 0.4 of it, and some lie between.", "The hybrid's gaps of these glasses can miss those of real films by about 2 eV either way. Silica's is 9.9 eV against a measured 8.9 (Afanas'ev and Stesmans, 2000)."], "this_stack": {"electron_barrier_ev": 2.061, "hole_barrier_ev": 2.727, "r2scan_gap_at_one_k_point_ev": 1.293}, "mean_of_all_stacks": {"electron_barrier_ev": 2.457, "hole_barrier_ev": 2.331, "percent_with_a_gap": 80.0}, "partly_crystallised": false, "strongest_bragg_peak_of_the_cations": 0.244, "mean_atom_of_the_channel_faces": {"bonds_to_insulator_anions": 2.062, "bonds_to_insulator_cations": 0.0, "bonds_along_the_face": 0.0, "share_with_under_four_bonds": 0.0}, "largest_force_left_ev_angstrom": 0.082, "quench_ps": 14.1, "structure_from_learned_potential": {"lattice_angstrom": [[11.814, 0.0, 0.0], [0.0, 11.814, 0.0], [0.0, 0.0, 34.078]], "sites_fractional": [["Ga", 0.0499, 0.0208, 0.4374], ["Ga", 0.2285, 0.2661, 0.4274], ["Ga", 0.0408, 0.4981, 0.4352], ["Ga", 0.2213, 0.7267, 0.4481], ["Ga", 0.5129, 0.0272, 0.4338], ["Ga", 0.7402, 0.2186, 0.4311], ["Ga", 0.5364, 0.5291, 0.432], ["Ga", 0.7373, 0.7579, 0.436], ["As", 0.1244, 0.3838, 0.3836], ["Sb", 0.3731, 0.1358, 0.3892], ["As", 0.1358, 0.8699, 0.3967], ["Sb", 0.371, 0.6322, 0.396], ["As", 0.6338, 0.3734, 0.3923], ["Sb", 0.89, 0.1127, 0.3904], ["As", 0.6225, 0.8833, 0.3921], ["Sb", 0.8829, 0.6259, 0.3973], ["Ga", 0.0061, 0.2487, 0.3452], ["Ga", 0.2435, 0.9981, 0.3485], ["Ga", 0.0092, 0.7511, 0.3501], ["Ga", 0.2497, 0.5098, 0.3458], ["Ga", 0.5132, 0.2553, 0.3468], ["Ga", 0.741, 0.9999, 0.3469], ["Ga", 0.5073, 0.7524, 0.3488], ["Ga", 0.7492, 0.5058, 0.349], ["As", 0.125, 0.125, 0.3033], ["Sb", 0.375, 0.375, 0.3033], ["As", 0.125, 0.625, 0.3033], ["Sb", 0.375, 0.875, 0.3033], ["As", 0.625, 0.125, 0.3033], ["Sb", 0.875, 0.375, 0.3033], ["As", 0.625, 0.625, 0.3033], ["Sb", 0.875, 0.875, 0.3033], ["Ga", 0.0087, 0.0, 0.26], ["Ga", 0.2413, 0.25, 0.26], ["Ga", 0.0087, 0.5, 0.26], ["Ga", 0.2413, 0.75, 0.26], ["Ga", 0.5087, 0.0, 0.26], ["Ga", 0.7413, 0.25, 0.26], ["Ga", 0.5087, 0.5, 0.26], ["Ga", 0.7413, 0.75, 0.26], ["As", 0.125, 0.375, 0.2167], ["Sb", 0.375, 0.125, 0.2167], ["As", 0.125, 0.875, 0.2167], ["Sb", 0.375, 0.625, 0.2167], ["As", 0.625, 0.375, 0.2167], ["Sb", 0.875, 0.125, 0.2167], ["As", 0.625, 0.875, 0.2167], ["Sb", 0.875, 0.625, 0.2167], ["Ga", 0.0087, 0.25, 0.1733], ["Ga", 0.2413, 0.0, 0.1733], ["Ga", 0.0087, 0.75, 0.1733], ["Ga", 0.2413, 0.5, 0.1733], ["Ga", 0.5087, 0.25, 0.1733], ["Ga", 0.7413, 0.0, 0.1733], ["Ga", 0.5087, 0.75, 0.1733], ["Ga", 0.7413, 0.5, 0.1733], ["As", 0.125, 0.125, 0.13], ["Sb", 0.375, 0.375, 0.13], ["As", 0.125, 0.625, 0.13], ["Sb", 0.375, 0.875, 0.13], ["As", 0.625, 0.125, 0.13], ["Sb", 0.875, 0.375, 0.13], ["As", 0.625, 0.625, 0.13], ["Sb", 0.875, 0.875, 0.13], ["Ga", 0.0026, 0.0075, 0.088], ["Ga", 0.2488, 0.2415, 0.0859], ["Ga", 0.0134, 0.497, 0.0863], ["Ga", 0.2457, 0.7445, 0.0874], ["Ga", 0.5066, 0.9994, 0.0867], ["Ga", 0.7425, 0.2489, 0.085], ["Ga", 0.5094, 0.5018, 0.0871], ["Ga", 0.7456, 0.7458, 0.0865], ["As", 0.1342, 0.3706, 0.043], ["Sb", 0.3871, 0.1268, 0.0392], ["As", 0.1219, 0.876, 0.0506], ["Sb", 0.3797, 0.6223, 0.0401], ["As", 0.6235, 0.3796, 0.0436], ["Sb", 0.87, 0.121, 0.0395], ["As", 0.6235, 0.8693, 0.0453], ["Sb", 0.8816, 0.6212, 0.0408], ["Ga", 0.0252, 0.2373, 0.0007], ["Ga", 0.2226, 0.006, 0.0079], ["Ga", 0.0011, 0.778, 0.0041], ["Ga", 0.288, 0.453, 0.9996], ["Ga", 0.5245, 0.269, 0.9907], ["Ga", 0.7031, 0.0123, 0.0008], ["Ga", 0.5376, 0.7337, 0.9981], ["Ga", 0.7325, 0.5047, 0.9995], ["La", 0.1123, 0.8998, 0.7652], ["O", 0.9242, 0.6937, 0.7215], ["O", 0.1962, 0.3025, 0.908], ["O", 0.0533, 0.4281, 0.7493], ["O", 0.2974, 0.3245, 0.4716], ["La", 0.0376, 0.97, 0.9348], ["O", 0.4235, 0.4211, 0.7666], ["O", 0.8001, 0.5917, 0.5405], ["O", 0.635, 0.1508, 0.9887], ["O", 0.9928, 0.766, 0.5423], ["Mg", 0.4324, 0.4902, 0.8174], ["La", 0.7777, 0.7726, 0.9352], ["La", 0.3573, 0.3356, 0.6733], ["O", 0.918, 0.1179, 0.9065], ["O", 0.9695, 0.6574, 0.6323], ["O", 0.141, 0.1487, 0.4521], ["O", 0.6853, 0.5967, 0.8827], ["O", 0.9074, 0.6332, 0.9219], ["La", 0.5677, 0.5717, 0.739], ["O", 0.507, 0.4869, 0.4848], ["La", 0.2823, 0.7407, 0.9509], ["O", 0.0356, 0.1383, 0.6378], ["O", 0.5604, 0.2943, 0.9363], ["O", 0.8993, 0.6358, 0.8294], ["O", 0.124, 0.1208, 0.9835], ["O", 0.6334, 0.6438, 0.4498], ["O", 0.1494, 0.202, 0.5355], ["La", 0.7592, 0.2212, 0.9345], ["O", 0.8184, 0.9397, 0.556], ["O", 0.5768, 0.0389, 0.5735], ["La", 0.7088, 0.2585, 0.6978], ["Mg", 0.9107, 0.8802, 0.5109], ["O", 0.247, 0.9405, 0.959], ["O", 0.933, 0.9225, 0.7401], ["La", 0.9715, 0.2181, 0.4983], ["O", 0.9095, 0.2037, 0.7303], ["Mg", 0.8411, 0.058, 0.7511], ["O", 0.2311, 0.5277, 0.9556], ["O", 0.4651, 0.5764, 0.5592], ["Mg", 0.0515, 0.2211, 0.9091], ["O", 0.4076, 0.107, 0.8903], ["La", 0.2429, 0.5152, 0.7503], ["O", 0.9176, 0.2147, 0.5661], ["O", 0.483, 0.7849, 0.9507], ["O", 0.2407, 0.9677, 0.7141], ["La", 0.2786, 0.0028, 0.6346], ["La", 0.5304, 0.2213, 0.5976], ["Mg", 0.8251, 0.8007, 0.7557], ["La", 0.6657, 0.7234, 0.8287], ["O", 0.5134, 0.2543, 0.7076], ["O", 0.982, 0.3083, 0.9545], ["O", 0.2363, 0.7295, 0.7577], ["La", 0.5765, 0.4901, 0.9221], ["O", 0.5, 0.6352, 0.805], ["La", 0.589, 0.3079, 0.4959], ["O", 0.6406, 0.6243, 0.9789], ["O", 0.6941, 0.0534, 0.723], ["La", 0.3036, 0.1532, 0.5042], ["O", 0.5425, 0.8252, 0.5306], ["O", 0.1262, 0.6073, 0.4631], ["La", 0.8185, 0.5673, 0.6755], ["O", 0.9337, 0.8628, 0.8906], ["La", 0.6566, 0.9788, 0.5159], ["O", 0.7252, 0.5569, 0.6169], ["La", 0.8178, 0.9979, 0.8557], ["Mg", 0.2639, 0.1177, 0.7443], ["O", 0.4517, 0.4304, 0.87], ["La", 0.8555, 0.0739, 0.6079], ["Mg", 0.7607, 0.2659, 0.8186], ["O", 0.1581, 0.412, 0.6451], ["O", 0.2697, 0.5378, 0.8175], ["O", 0.5052, 0.3993, 0.6343], ["O", 0.4437, 0.8974, 0.6477], ["La", 0.1806, 0.7783, 0.5642], ["O", 0.1555, 0.0859, 0.8947], ["La", 0.0376, 0.2984, 0.6873], ["La", 0.8879, 0.5337, 0.7695], ["O", 0.1474, 0.0863, 0.7866], ["O", 0.7814, 0.27, 0.4802], ["O", 0.8374, 0.8813, 0.6447], ["La", 0.0387, 0.7108, 0.87], ["Mg", 0.5025, 0.8892, 0.5871], ["O", 0.9079, 0.8735, 0.9778], ["La", 0.6361, 0.8675, 0.6713], ["O", 0.8602, 0.1331, 0.8058], ["O", 0.3317, 0.1911, 0.6269], ["La", 0.3388, 0.4729, 0.525], ["O", 0.9949, 0.439, 0.5769], ["La", 0.1051, 0.2694, 0.5934], ["O", 0.1785, 0.5841, 0.5653], ["La", 0.2948, 0.1721, 0.9398], ["Mg", 0.3934, 0.8724, 0.513], ["La", 0.0258, 0.5183, 0.9566], ["O", 0.4203, 0.2855, 0.538], ["O", 0.6964, 0.9528, 0.952], ["O", 0.7602, 0.4348, 0.9517], ["O", 0.7292, 0.6655, 0.7683], ["La", 0.8482, 0.4851, 0.8751], ["O", 0.6238, 0.1257, 0.4551], ["Mg", 0.0843, 0.536, 0.6132], ["La", 0.9912, 0.5646, 0.523], ["O", 0.3797, 0.5907, 0.7027], ["La", 0.2754, 0.0389, 0.8411], ["O", 0.1642, 0.862, 0.8301], ["O", 0.5147, 0.8542, 0.7328], ["O", 0.2195, 0.2603, 0.7195], ["O", 0.6884, 0.8516, 0.8798], ["La", 0.5355, 0.2413, 0.8634], ["O", 0.7283, 0.4535, 0.7269], ["O", 0.6241, 0.7836, 0.6083], ["O", 0.092, 0.7238, 0.9639], ["O", 0.6525, 0.3187, 0.5555], ["O", 0.3946, 0.1227, 0.7815], ["O", 0.4333, 0.8988, 0.8429], ["O", 0.0045, 0.4114, 0.4786], ["La", 0.3538, 0.7927, 0.7045], ["O", 0.6093, 0.231, 0.7985], ["O", 0.0547, 0.5035, 0.889], ["O", 0.7688, 0.8212, 0.4846], ["La", 0.8189, 0.7462, 0.5879], ["O", 0.7203, 0.2036, 0.6312], ["O", 0.3798, 0.3432, 0.9787], ["O", 0.2709, 0.776, 0.4963], ["O", 0.6343, 0.6721, 0.6836], ["La", 0.5388, 0.9499, 0.9063], ["La", 0.0154, 0.2467, 0.7851], ["O", 0.1601, 0.8451, 0.6321], ["O", 0.8818, 0.3785, 0.8132], ["O", 0.663, 0.0977, 0.8826], ["La", 0.9999, 0.8195, 0.6724], ["La", 0.5359, 0.5892, 0.6242], ["O", 0.3354, 0.9164, 0.5681], ["La", 0.2481, 0.4733, 0.8849], ["O", 0.4477, 0.0016, 0.483], ["O", 0.7374, 0.9015, 0.7953], ["La", 0.3272, 0.7396, 0.824], ["Mg", 0.478, 0.2645, 0.7633], ["O", 0.2487, 0.6881, 0.8876], ["O", 0.9805, 0.0081, 0.4852], ["La", 0.8056, 0.3846, 0.5907], ["La", 0.5692, 0.0053, 0.7715], ["O", 0.8728, 0.384, 0.6598], ["La", 0.6165, 0.6445, 0.5184], ["O", 0.719, 0.3278, 0.874]]}, "structure_after_r2scan": {"lattice_angstrom": [[11.814, 0.0, 0.0], [0.0, 11.814, 0.0], [0.0, 0.0, 34.078]], "sites_fractional": [["Ga", 0.0449, 0.0194, 0.4363], ["Ga", 0.2265, 0.2608, 0.4274], ["Ga", 0.0313, 0.4947, 0.4332], ["Ga", 0.2144, 0.7216, 0.446], ["Ga", 0.5074, 0.0269, 0.4314], ["Ga", 0.7374, 0.2162, 0.4299], ["Ga", 0.5332, 0.5229, 0.4303], ["Ga", 0.7305, 0.7562, 0.4345], ["As", 0.1228, 0.3808, 0.3834], ["Sb", 0.3695, 0.1355, 0.3872], ["As", 0.1326, 0.8686, 0.3958], ["Sb", 0.3685, 0.629, 0.3954], ["As", 0.6326, 0.3714, 0.3909], ["Sb", 0.887, 0.1118, 0.3893], ["As", 0.618, 0.8826, 0.3909], ["Sb", 0.878, 0.6264, 0.3962], ["Ga", 0.0053, 0.2476, 0.3451], ["Ga", 0.2408, 0.9959, 0.3481], ["Ga", 0.0079, 0.7501, 0.3499], ["Ga", 0.2477, 0.5073, 0.3459], ["Ga", 0.5124, 0.2542, 0.3463], ["Ga", 0.7391, 0.9981, 0.3466], ["Ga", 0.5049, 0.7502, 0.3487], ["Ga", 0.7474, 0.5045, 0.3487], ["As", 0.125, 0.125, 0.3033], ["Sb", 0.375, 0.375, 0.3033], ["As", 0.125, 0.625, 0.3033], ["Sb", 0.375, 0.875, 0.3033], ["As", 0.625, 0.125, 0.3033], ["Sb", 0.875, 0.375, 0.3033], ["As", 0.625, 0.625, 0.3033], ["Sb", 0.875, 0.875, 0.3033], ["Ga", 0.0087, 0.0, 0.26], ["Ga", 0.2413, 0.25, 0.26], ["Ga", 0.0087, 0.5, 0.26], ["Ga", 0.2413, 0.75, 0.26], ["Ga", 0.5087, 0.0, 0.26], ["Ga", 0.7413, 0.25, 0.26], ["Ga", 0.5087, 0.5, 0.26], ["Ga", 0.7413, 0.75, 0.26], ["As", 0.125, 0.375, 0.2167], ["Sb", 0.375, 0.125, 0.2167], ["As", 0.125, 0.875, 0.2167], ["Sb", 0.375, 0.625, 0.2167], ["As", 0.625, 0.375, 0.2167], ["Sb", 0.875, 0.125, 0.2167], ["As", 0.625, 0.875, 0.2167], ["Sb", 0.875, 0.625, 0.2167], ["Ga", 0.0087, 0.25, 0.1733], ["Ga", 0.2413, 0.0, 0.1733], ["Ga", 0.0087, 0.75, 0.1733], ["Ga", 0.2413, 0.5, 0.1733], ["Ga", 0.5087, 0.25, 0.1733], ["Ga", 0.7413, 0.0, 0.1733], ["Ga", 0.5087, 0.75, 0.1733], ["Ga", 0.7413, 0.5, 0.1733], ["As", 0.125, 0.125, 0.13], ["Sb", 0.375, 0.375, 0.13], ["As", 0.125, 0.625, 0.13], ["Sb", 0.375, 0.875, 0.13], ["As", 0.625, 0.125, 0.13], ["Sb", 0.875, 0.375, 0.13], ["As", 0.625, 0.625, 0.13], ["Sb", 0.875, 0.875, 0.13], ["Ga", 0.0014, 0.0085, 0.0875], ["Ga", 0.2477, 0.2426, 0.086], ["Ga", 0.0133, 0.4968, 0.0863], ["Ga", 0.243, 0.7466, 0.087], ["Ga", 0.5075, 0.9985, 0.0859], ["Ga", 0.7408, 0.2499, 0.0842], ["Ga", 0.5096, 0.5018, 0.087], ["Ga", 0.7437, 0.7466, 0.0862], ["As", 0.1328, 0.3708, 0.0433], ["Sb", 0.3817, 0.1237, 0.0391], ["As", 0.1173, 0.8748, 0.0493], ["Sb", 0.3762, 0.6213, 0.0406], ["As", 0.6167, 0.3767, 0.0432], ["Sb", 0.8692, 0.1214, 0.0388], ["As", 0.6222, 0.8667, 0.0436], ["Sb", 0.8763, 0.6165, 0.0407], ["Ga", 0.0243, 0.2386, 0.0003], ["Ga", 0.219, 0.0045, 0.0065], ["Ga", 0.9917, 0.7761, 0.0034], ["Ga", 0.283, 0.4549, 0.9993], ["Ga", 0.5135, 0.2592, 0.9914], ["Ga", 0.7041, 0.0103, 0.9999], ["Ga", 0.5308, 0.7288, 0.9975], ["Ga", 0.7243, 0.4997, 0.9981], ["La", 0.1041, 0.8951, 0.763], ["O", 0.9166, 0.6823, 0.7215], ["O", 0.1901, 0.2937, 0.8986], ["O", 0.0421, 0.4173, 0.7487], ["O", 0.299, 0.3165, 0.4707], ["La", 0.0238, 0.9704, 0.9368], ["O", 0.4127, 0.4157, 0.7649], ["O", 0.7927, 0.5952, 0.5372], ["O", 0.6366, 0.1532, 0.9931], ["O", 0.9894, 0.7637, 0.5408], ["Mg", 0.4222, 0.485, 0.8161], ["La", 0.7641, 0.7704, 0.9369], ["La", 0.3492, 0.3398, 0.6725], ["O", 0.9057, 0.1177, 0.906], ["O", 0.961, 0.6507, 0.6315], ["O", 0.1374, 0.1443, 0.4509], ["O", 0.6673, 0.5809, 0.8824], ["O", 0.8895, 0.6282, 0.9238], ["La", 0.5573, 0.5682, 0.7374], ["O", 0.5036, 0.4803, 0.4825], ["La", 0.2741, 0.7418, 0.9501], ["O", 0.0448, 0.1183, 0.6361], ["O", 0.5381, 0.2694, 0.9353], ["O", 0.8818, 0.6291, 0.831], ["O", 0.123, 0.1215, 0.9831], ["O", 0.6276, 0.6408, 0.4468], ["O", 0.1449, 0.2119, 0.5344], ["La", 0.7377, 0.2024, 0.9327], ["O", 0.8118, 0.9366, 0.555], ["O", 0.5615, 0.0362, 0.5704], ["La", 0.7003, 0.2492, 0.698], ["Mg", 0.9049, 0.8777, 0.5099], ["O", 0.2454, 0.9412, 0.9577], ["O", 0.9237, 0.9125, 0.7393], ["La", 0.9679, 0.2162, 0.4987], ["O", 0.9019, 0.1935, 0.7301], ["Mg", 0.8306, 0.0474, 0.7511], ["O", 0.2225, 0.5296, 0.9556], ["O", 0.4582, 0.5718, 0.557], ["Mg", 0.0424, 0.2179, 0.9073], ["O", 0.3932, 0.0989, 0.8885], ["La", 0.2323, 0.5107, 0.7493], ["O", 0.9148, 0.2055, 0.5665], ["O", 0.4775, 0.7843, 0.9504], ["O", 0.2324, 0.9662, 0.712], ["La", 0.2548, 0.0094, 0.639], ["La", 0.5216, 0.2154, 0.5979], ["Mg", 0.8159, 0.7914, 0.7551], ["La", 0.6587, 0.7106, 0.8291], ["O", 0.5052, 0.2483, 0.7052], ["O", 0.9908, 0.3115, 0.9537], ["O", 0.2271, 0.7247, 0.7546], ["La", 0.5625, 0.4714, 0.9224], ["O", 0.49, 0.6302, 0.8035], ["La", 0.5841, 0.3009, 0.4959], ["O", 0.6335, 0.62, 0.9777], ["O", 0.6835, 0.0436, 0.7225], ["La", 0.3001, 0.1462, 0.5067], ["O", 0.5328, 0.8212, 0.5273], ["O", 0.1165, 0.6056, 0.4593], ["La", 0.8093, 0.5597, 0.6748], ["O", 0.9232, 0.8604, 0.892], ["La", 0.6485, 0.9743, 0.5148], ["O", 0.7196, 0.5499, 0.6152], ["La", 0.8053, 0.9876, 0.8552], ["Mg", 0.257, 0.1136, 0.744], ["O", 0.4385, 0.4222, 0.8686], ["La", 0.8517, 0.0645, 0.6078], ["Mg", 0.7489, 0.2565, 0.8198], ["O", 0.1483, 0.4091, 0.6453], ["O", 0.2591, 0.5332, 0.8164], ["O", 0.4966, 0.3956, 0.6323], ["O", 0.4309, 0.8969, 0.6452], ["La", 0.176, 0.7753, 0.5638], ["O", 0.1409, 0.0778, 0.8947], ["La", 0.0326, 0.2926, 0.6888], ["La", 0.8746, 0.524, 0.7704], ["O", 0.1386, 0.0827, 0.7855], ["O", 0.7774, 0.2649, 0.479], ["O", 0.8291, 0.8731, 0.6438], ["La", 0.0251, 0.7072, 0.8717], ["Mg", 0.4863, 0.8883, 0.5852], ["O", 0.8918, 0.8709, 0.9795], ["La", 0.6219, 0.8662, 0.6694], ["O", 0.8486, 0.1241, 0.8058], ["O", 0.3161, 0.1931, 0.6247], ["La", 0.3328, 0.465, 0.5242], ["O", 0.9866, 0.4337, 0.5753], ["La", 0.101, 0.2637, 0.5945], ["O", 0.1709, 0.5795, 0.5638], ["La", 0.2879, 0.1767, 0.9374], ["Mg", 0.3846, 0.8694, 0.5094], ["La", 0.018, 0.5182, 0.9576], ["O", 0.4155, 0.2796, 0.538], ["O", 0.6936, 0.9704, 0.9483], ["O", 0.7455, 0.4216, 0.9513], ["O", 0.719, 0.6575, 0.7671], ["La", 0.834, 0.4766, 0.8774], ["O", 0.6204, 0.1227, 0.4519], ["Mg", 0.0757, 0.5304, 0.6123], ["La", 0.9851, 0.5622, 0.5223], ["O", 0.3686, 0.5798, 0.6994], ["La", 0.2578, 0.0312, 0.8415], ["O", 0.1524, 0.8555, 0.8275], ["O", 0.5001, 0.8486, 0.7294], ["O", 0.2159, 0.2543, 0.7174], ["O", 0.6752, 0.8419, 0.8799], ["La", 0.518, 0.2325, 0.8591], ["O", 0.717, 0.4465, 0.7259], ["O", 0.6125, 0.7794, 0.6053], ["O", 0.08, 0.7326, 0.9602], ["O", 0.6479, 0.3078, 0.5552], ["O", 0.3874, 0.1179, 0.7813], ["O", 0.4229, 0.8936, 0.8409], ["O", 0.9962, 0.409, 0.4764], ["La", 0.3399, 0.7848, 0.6996], ["O", 0.6013, 0.2274, 0.7958], ["O", 0.0441, 0.5049, 0.89], ["O", 0.7627, 0.8211, 0.4823], ["La", 0.8097, 0.7409, 0.5873], ["O", 0.7135, 0.1918, 0.6314], ["O", 0.3751, 0.3498, 0.9764], ["O", 0.2615, 0.7725, 0.4935], ["O", 0.6255, 0.6688, 0.6817], ["La", 0.5242, 0.9436, 0.9038], ["La", 0.0021, 0.2379, 0.7864], ["O", 0.1602, 0.8336, 0.6343], ["O", 0.8703, 0.3703, 0.815], ["O", 0.6463, 0.0884, 0.8766], ["La", 0.9914, 0.8082, 0.6721], ["La", 0.5304, 0.5849, 0.6225], ["O", 0.3219, 0.917, 0.5625], ["La", 0.2377, 0.474, 0.8843], ["O", 0.4406, 0.9999, 0.4797], ["O", 0.7301, 0.8922, 0.7947], ["La", 0.3169, 0.7349, 0.8222], ["Mg", 0.4692, 0.2592, 0.761], ["O", 0.2407, 0.6879, 0.8868], ["O", 0.9746, 0.0063, 0.4837], ["La", 0.7999, 0.3741, 0.5912], ["La", 0.5565, 0.9946, 0.7711], ["O", 0.8678, 0.375, 0.6592], ["La", 0.6089, 0.6421, 0.5164], ["O", 0.6989, 0.3204, 0.8741]]}, "definitions": "The barrier for holes is the channel's valence edge less the insulator's, and that for electrons is the insulator's conduction edge less the channel's. By our own rule, the glass's valence edge passes over one filled level for every 20 anions, which in oxides usually puts it 0.2 to 0.7 eV under the highest, and with nitrogen can put it further. Its conduction edge passes over up to as many empty levels that are spread over fewer than ten atoms.", "run_times": ["r²SCAN and HSE06 on the channel's crystal in our DFT code (8 atoms): 91 s on 16 vCPUs (AMD EPYC).", "melt, quench and vibrations of the glass with PET-MAD, 6 runs (96 atoms): 672 to 782 s each on 4 vCPUs (Intel Xeon).", "r²SCAN relaxation of the glass in our DFT code, 6 runs (96 atoms): 94 to 1,003 s each on 16 vCPUs (AMD EPYC).", "levels of the glass in our DFT code, once with HSE06 and twice with dielectric-dependent PBE0, 6 runs (96 atoms): 298 to 543 s each on 16 vCPUs (AMD EPYC, Intel Xeon).", "melt and quench of the insulator on the channel with PET-MAD, 10 runs (232 atoms): 856 to 1,447 s each on 16 vCPUs (AMD EPYC, Intel Xeon).", "r²SCAN relaxation of the stack in our DFT code, 10 runs (232 atoms): 321 to 669 s each on 16 vCPUs (Intel Xeon)."]}